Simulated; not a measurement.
{"formula": "Ti4Ni3Pd", "space_group": "R-3m", "property": "magnetic ordering temperature, exchange couplings and magnons", "method": {"name": "r²SCAN linear response, with a classical Monte Carlo", "program": "The DFT code and UppASD 6.0.2"}, "notes": ["The spins are turned slightly, with all the electrons free to relax, and the energy is mapped on E = −Σ J e·e over pairs of unit vectors, so a positive J favours parallel spins.", "The Curie–Weiss temperature is much rougher than an ordering temperature, and can have the wrong sign where couplings compete.", "A coupling's neighbours are the number of such pairs that an atom of its first site has, on average.", "An element's sites are numbered as they come in the structure.", "The remaining notes are on the crystal's structure and ground state.", "r²SCAN can give a metal moments that are too large, or that the real one lacks, and can choose the wrong order."], "caution": "Some of these results are doubtful; see the notes after them.", "structure": {"cell": {"a": 4.301, "c": 20.963}, "sites": [["Ti", "6c", 0, 0, 0.1173], ["Ti", "6c", 0, 0, 0.3675], ["Ni", "3a", 0, 0, 0], ["Ni", "6c", 0, 0, 0.2389], ["Pd", "3b", 0, 0, 0.5]], "relaxed_in": "r²SCAN", "starting_structure": "a calculated one from the Alexandria database"}, "values": {"curie_temperature_K": 98, "mean_field_temperature_K": 347, "curie_weiss_temperature_K": 347, "model_keeps_the_order": true, "magnon_bandwidth_meV": 326, "mean_spins_with_what_they_induce_μB": {"Ti2": 1.24}, "chief_couplings": [{"pair": "Ti2–Ti2", "distance_Å": 2.87, "neighbours": 3, "J_meV": 30.7}, {"pair": "Ti2–Ti2", "distance_Å": 4.3, "neighbours": 6, "J_meV": 0.33}, {"pair": "Ti2–Ti2", "distance_Å": 5.17, "neighbours": 3, "J_meV": 2.0}, {"pair": "Ti2–Ti2", "distance_Å": 5.55, "neighbours": 1, "J_meV": 1.7}, {"pair": "Ti2–Ti2", "distance_Å": 7.42, "neighbours": 6, "J_meV": -0.7}, {"pair": "Ti2–Ti2", "distance_Å": 7.45, "neighbours": 6, "J_meV": -1.4}]}, "ground_state": {"method": "r²SCAN", "program": "dft", "energy_above_hull_meV_per_atom": 82, "magnetic_order": "ferromagnetic", "kind_of_order_is_decided_in_this_method": false}, "notes_on_the_results": {"notes": ["In this calculation it is a metal. The moments on Ti1 (0.13 μB) and Ni2 (0.27 μB) count as induced, and not as spins. Induced moments are by Hirshfeld's partitioning.", "All of one atom's couplings add up to: Ti2 +89.8 meV. The model fades them out between 12 and 24 Å, and each sum is of the faded ones, though the chief couplings are given whole.", "In the model this order is stable against every small turn, so no spiral, canting or other order lies lower.", "The magnons are from linear spin-wave theory without anisotropy, and the stiffness D of ħω = Dq² is 46 meV Å², the geometric mean of three principal values that run from 9.0 to 100. That is an exchange stiffness A of 0.40 pJ/m. But the long waves depend too much on distant couplings for that to be given as a value. The higher magnons would be broadened by the electrons' spin flips.", "The response is on a k-mesh of 864 points, with a smearing of 0.1 eV.", "A metal's distant couplings converge slowly. In our test on 142 metals of up to 16 atoms, by the force theorem, a k-mesh 1.5 times as fine, with the couplings faded out by 36 Å, changed the mean-field temperature by a median 1%. It changed those stiffnesses and magnon speeds that we would give as values by a median 3%, and one in ten by over 14%, and it reversed the order's stability against small turns in 9 of the metals.", "The remaining notes are on the crystal's structure and ground state.", "The magnetic order is undecided, since the lowest states are too close to rank with confidence."]}, "run_times": {"this_property": ["r²SCAN single point (8 atoms, 196 k-points, spin-polarised, light settings): 10 s on 4 vCPUs (AMD EPYC).", "r²SCAN single point with exchange couplings (8 atoms, 864 k-points, spin-polarised): 12 min on 8 vCPUs (Intel Xeon).", "UppASD, classical Heisenberg Monte Carlo temperature scan with the model's ground state and spin waves (2 spins and 1,060 couplings per cell, supercells of some thousands of spins): 19 min on 2 vCPUs (AMD EPYC).", "Together these used 2.3 vCPU-hours."]}}